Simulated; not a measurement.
{"formula": "Nb4CrSi3", "space_group": "I4/mcm", "property": "barrier to an atom's migration", "of": {"atom": "Si", "mechanism": "vacancy", "path": "the easiest"}, "method": {"name": "r²SCAN in a supercell, on paths from nudged elastic bands in the learned potential PET-OMat", "program": "The DFT code, with UPET 0.3.1 and ASE 3.30 for the paths", "known_error": "For vacancies in eight pure metals in our tests, plain r²SCAN missed measured barriers by 0.12 eV on average."}, "notes": ["The barrier is the least energy, above the lowest form of one isolated vacancy, at which the hops that were found join into an endless path. The energy to make the vacancy, its binding to other defects, and zero-point motion are left out.", "The supercell has 64 atoms and repeats every 9.9 Å, with the crystal's lattice held. The vacancy is neutral, since the crystal is a metal.", "The potential's own figures and the size corrections come from structures that the learned potential PET-OMat relaxed and DFT didn't. The potential was trained on PBE.", "Each energy has its own size correction, for the strain between the defect and its periodic copies, which the potential finds in a cell of 256 atoms.", "PET-OMat takes no spins as input, and learned mostly from parallel ones.", "An element's sites are numbered in the order in which the structure lists them.", "The search follows a limited number of forms and hops, and can miss a lower path.", "Fixed settings of the search for hops, unless a run says otherwise: BFGS relaxes the defect's forms to 0.015 eV/Å or for 150 steps, whichever comes first. Each hop is first relaxed halfway along, in up to 5 of the roomiest ways past the atoms in between. Only hops that may bear on a barrier, and a few more, get a band, by one of those ways. Another way gets one only if its middle lies below that band's top, so a lower way can be missed. A band starts with 5 to 9 images between its ends, and has springs of 1 eV/Å² and the improved tangent. FIRE moves it to 0.3 eV/Å or for 25 steps, and then, with its top image climbing and looser limits for the others, to 0.04 eV/Å or for 80 steps. A band that passes a resting place is split there. A top image that hasn't settled is then moved on its own, by BFGS. A hop is given up if its ends relax to other places, if over 0.12 eV/Å is left on its top image, or if an atom jumps over 2.2 Å between images. In a larger cell BFGS relaxes each form and saddle to 0.01 eV/Å or for 110 steps, with a saddle kept from moving along its unstable mode, or along its band if none is found. It counts as lost there if its fastest atom's distance to one of its 4 nearest neighbours changes by over 0.3 Å. Any band still running 120 minutes into the search is stopped, and so is any relaxation at 180 minutes.", "Fixed settings of the denser bands in PET-OMat: up to 12 hops that still have no saddle, and may decide the easiest path or the barrier that was asked for, get such bands from two starts, and keep the lower. Those have 7 to 35 images between their ends, whatever number the run has set, and springs of 5 eV/Å². FIRE moves them whole for up to 250 steps, and only then do their top images climb, by BFGS. They are given up 220 minutes into the search, and in this potential the search's other two limits on time are 180 minutes longer than usual.", "Fixed settings of DFT's correction of a hop: it takes up to 10 quasi-Newton steps, which start from the potential's force constants and move no atom over 0.2 Å. They end once the next is predicted to change the energy by under 0.02 eV, or 0.06 after the last that is allowed, and that change is added. A saddle whose first forces reach 0.15 eV/Å (rms) is also tested by a step off it, if any step is left.", "The remaining notes are on the crystal's structure and ground state.", "r²SCAN puts the magnetic metals Cr, Fe and Co too low in energy beside many of their compounds, so one that has been made can seem unstable, most of all where that element is among its competing phases.", "r²SCAN can give a metal moments that are too large, or that the real one lacks, and can choose the wrong order."], "caution": "Some of these results are doubtful; see the notes after them.", "values": {"barrier_eV": 1.39, "path_crosses_the_crystal": "along c", "hops_calculated_in_DFT": [{"between": "Si1 and Si1", "length_Å": 2.47, "direction": "along c", "saddle_above_the_lowest_form_eV": 1.39}], "neighbours_of_the_moving_atom": {"at_the_limiting_saddle": "4 Nb at 2.45 Å, 8 more Nb at 3.31 Å and 6 Si at 3.67 to 3.76 Å", "nearest_other_atom_there": "Si at 4.50 Å", "nearest_Nb_there_had_they_not_moved": "2.32 Å", "nearest_Nb_when_it_is_on_its_lattice_site": "8 at 2.63 Å"}, "size_correction_in_the_barrier_eV": -0.03, "by_the_learned_potential_alone": {"barrier_eV": 1.18, "energies_along_the_limiting_hop_without_size_correction_eV": [0.0, 0.34, 0.95, 1.21, 1.01, 0.4, 0.0], "limiting_hop_bows_by_Å": 0.0}}, "structure": {"cell": {"a": 9.96, "c": 4.938}, "sites": [["Nb", "16k", 0.0808, 0.2186, 0], ["Cr", "4b", 0, 0.5, 0.25], ["Si", "4a", 0, 0, 0.25], ["Si", "8h", 0.1566, 0.6566, 0]], "relaxed_in": "r²SCAN", "starting_structure": "a calculated one from the Materials Project"}, "ground_state": {"method": "r²SCAN", "program": "dft", "energy_above_hull_meV_per_atom": 2, "magnetic_order": "antiferromagnetic"}, "notes_on_the_results": {"notes": ["As the potential relaxes it, without DFT, the vacancy is lowest at Si1. It is 1.08 eV higher at Si2.", "For the vacancy, DFT's energy is that of a structure which the potential relaxed and DFT didn't, since DFT's forces on it were already small. Only hops between Si's own sites were tried, though in an alloy a path through another element's may be lower.", "The supercell's net moment is 0.6 μB with the vacancy at rest, and 0.0 at the saddle. Each was started from one pattern of spins, and other states of the spins or orbitals, which weren't searched, could shift the barrier.", "On the potential's vacancy and saddle, r²SCAN found forces of 0.07 eV/Å (rms). Relaxing the saddle in r²SCAN moved atoms by up to 0.02 Å. That took 1 step for the saddle.", "Of 8 candidate hops, the potential has a finished band for 1. The search dropped 6 of the 8 beforehand, for lying over about 5 eV halfway or for sliding to another resting place. Those with no finished band include one from Si2 to Si2, of 5.32 Å in the ab plane, whose roughly relaxed middle lies at 4.88 eV (though its saddle is probably over 7.32).", "No barrier is given for all three directions, since the search in the learned potential found no path in all three directions among the hops of up to 6.3 Å that it screened. It dropped 6 of those, for lying over about 5 eV halfway or for sliding to another resting place. Longer hops weren't tried.", "In the supercell the potential has 1.21 eV for the saddle that limits its own easiest path, and on the same structures, with no atom moved, a second potential, MACE-MPA-0, has 1.00 eV."]}, "run_times": {"this_property": ["The learned potential PET-OMat, relaxations and nudged elastic bands for a vacancy's hops, then single points of the smaller cell in MACE-MPA-0 (63 atoms, at least 1 path, minima and saddles relaxed again with 255 atoms): 2.6 min on 16 vCPUs (Intel Xeon).", "The learned potential PET-OMat, finite-difference Hessian to precondition DFT's steps, 2 runs (63 atoms): 37 to 39 s each on 4 vCPUs (AMD EPYC).", "r²SCAN single point, 3 runs (63 atoms, 54 k-points, spin-polarised): 1.7 to 2.2 min each on 16 vCPUs (Intel Xeon), summing to 6.0 min.", "Together these used 2.4 vCPU-hours."]}}